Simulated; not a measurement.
{"formula": "TlZrS2F", "space_group": "P2_1/m", "property": "relaxed structure and formation energy", "method": {"name": "r²SCAN", "program": "our DFT code", "known_error": "On compounds other than oxides and halides in our tests, it missed measured formation enthalpies by 0.06 eV per atom and volumes by 1.6% on average. Its competing phases and elements may have used any of our builds. Put on one zero, their energies agreed within 0.13 meV per atom in nine of ten, but about one magnetic run in fifty ended in another state."}, "notes": ["A learned potential took the relaxation's first steps, and DFT finished it. No distortion of lower symmetry was looked for, except any that an order of spins or orbitals brings, so the crystal may be unstable against one.", "The values with spin–orbit coupling rest on a further run, with no atom moved. All the others leave it out. In our tests on six compounds, our DFT code and VASP differed by 0.01 eV per atom on average in the coupling's effect on the formation energy.", "The hull is built from a list of measured and predicted phases of these elements, in the same method. Most of those were relaxed by a learned potential and then loosely by DFT, which in a few left the potential's cell as it was.", "In our tests the cohesive energies of 22 transition metals missed by 0.4 eV per atom on average, and a compound carries its elements' errors in proportion.", "Without spin–orbit coupling, which lowers free atoms of Tl, Pb, Bi and Po, the cohesive energy is too high.", "A label such as S1 counts that element's sites, in the structure's order.", "Our list of phases has no other structure of this formula, so none was compared.", "The gap in r²SCAN is typically 20 to 30% too narrow, by our tests."], "structure": {"cell": {"a": 7.87, "b": 3.725, "c": 8.613, "beta": 108.28}, "sites": [["Tl", "2e", 0.2193, 0.25, 0.3027], ["Zr", "2e", 0.3287, 0.25, 0.82], ["S", "2e", 0.6471, 0.25, 0.3704], ["S", "2e", 0.6765, 0.25, 0.9672], ["F", "2e", 0.0637, 0.25, 0.7524]], "relaxed_in": "r²SCAN", "before_relaxation": {"source": "a calculated one from the Alexandria database", "space_group": "P2_1/m", "cell": {"a": 8.008, "b": 3.736, "c": 8.665, "beta": 107.48}, "sites": [["Tl", "2e", 0.2247, 0.25, 0.3063], ["Zr", "2e", 0.3295, 0.25, 0.8238], ["S", "2e", 0.6461, 0.25, 0.3668], ["S", "2e", 0.6715, 0.25, 0.962], ["F", "2e", 0.0656, 0.25, 0.7608]]}}, "values": {"formation_energy_eV_per_atom": -1.969, "energy_above_hull_meV_per_atom": 20, "cohesive_energy_eV_per_atom": 4.88, "band_gap_eV": 1.45, "gap_is_direct": true, "least_direct_gap_eV": 1.45, "density_g_per_cm3": 5.25, "volume_Å3_per_atom": 23.98, "magnetic_order": "none", "formation_energy_with_spin_orbit_eV_per_atom": -1.933, "band_gap_with_spin_orbit_eV": 1.44, "least_direct_gap_with_spin_orbit_eV": 1.44, "dimensions_of_bonding": 3, "is_polar": false, "nearest_neighbours_Å": {"Zr–F": 1.98, "Zr–S": 2.53, "Tl–F": 2.83}, "neighbours": {"Tl": "2 F at 2.83 Å (82° apart) and 5 S (1 at 3.23, 2 at 3.26 and 2 at 3.28 Å)", "Zr": "1 F at 1.98 Å and 5 S (2 at 2.53, 2 at 2.62 and 1 at 2.63 Å) [ZrFS₅ octahedron, angles 85 to 96°]", "S1": "2 Zr at 2.53 Å (95° apart) and 3 Tl (1 at 3.23 and 2 at 3.26 Å)", "S2": "3 Zr (2 at 2.62 and 1 at 2.63 Å) and 2 Tl at 3.28 Å", "F": "1 Zr at 1.98 Å and 2 Tl at 2.83 Å"}, "shortest_distances_of_other_pairs_Å": {"Tl–Tl": 3.73, "Zr–Zr": 3.73}, "lowest_mixture_of_other_formulas": [{"formula": "Tl2ZrS3", "space_group": "P2_1/m", "share_of_atoms": 0.6, "formation_energy_eV_per_atom": -1.181, "structure_is_from": "the Materials Project"}, {"formula": "ZrF4", "space_group": "P2_1/c", "share_of_atoms": 0.25, "formation_energy_eV_per_atom": -4.045, "structure_is_from": "the Materials Project"}, {"formula": "ZrS2", "space_group": "P-3m1", "share_of_atoms": 0.15, "formation_energy_eV_per_atom": -1.793, "structure_is_from": "the Materials Project"}], "energy_above_that_mixture_meV_per_atom": 20}, "notes_on_the_results": {"notes": ["Through its 5 S and 2 F, Tl shares faces with 2 Tl, edges with 2 Tl and 4 Zr, and corners with 6 Zr. Through its 5 S and 1 F, Zr shares edges with 4 Tl and 4 Zr, and corners with 6 Tl.", "The formation energy is relative to hcp Tl, ω-Zr (lower in r²SCAN than its usual form), orthorhombic S₈ and F₂ molecules.", "No moments survive from a start with parallel spins.", "The band gap is direct, at the zone-boundary point k = (0.5, 0, −0.5). Here k is in the reciprocal axes of the conventional cell."]}, "run_times": {"relaxation_and_ground_state": ["The learned potential PET-MAD, first guess at the structure, which DFT may not use (10 atoms): 18 s on 4 vCPUs (AMD EPYC).", "Our DFT code, r²SCAN single point, 2 runs (10 atoms): 7 s (24 k-points) and 18 s (36 k-points, spin-polarised) on 4 vCPUs.", "Our DFT code, r²SCAN relaxation (10 atoms, 36 k-points, 10 steps): 36 s on 4 vCPUs (AMD EPYC).", "Our DFT code, r²SCAN relaxation (10 atoms, 168 k-points, 3 steps): 5 s on 16 vCPUs (AMD EPYC).", "Our DFT code, r²SCAN single point with band energies (10 atoms, 36 k-points, bands at 101 k-points): 10 s on 16 vCPUs (Intel Xeon).", "Our DFT code, r²SCAN single point with band energies (10 atoms, 36 k-points, bands at 22 k-points): 6 s on 4 vCPUs (AMD EPYC).", "Our DFT code, r²SCAN+SOC single point with band energies (10 atoms, 24 k-points, bands at 11 k-points): 5 s on 16 vCPUs (AMD EPYC).", "Together these used 11 vCPU-minutes."]}}